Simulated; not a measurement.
{"formula": "BaSr2TeO6", "space_group": "R-3", "property": "Bader charges", "method": {"name": "r²SCAN, with Bader's analysis of the density", "program": "our DFT code", "known_error": "In our tests on over 100 crystals, our DFT code's and VASP's mean charges of an element differed by 0.01 e in the median, and by about 0.3 e at most, in perchlorates, where our DFT code's match a calculation with all the electrons."}, "notes": ["A Bader charge is not an oxidation state: in a salt it's usually smaller, and in an alloy it also counts how the atoms share the space.", "Our own script averages the atoms' charges, and gives any maximum of the density on a bond between two like atoms of a non-metal or metalloid to those atoms.", "The values leave out spin–orbit coupling.", "The remaining notes are on the crystal's structure and ground state.", "The gap in r²SCAN is typically 20 to 30% too narrow, by our tests."], "values": {"mean_charges_e": {"Ba": 1.57, "Sr": 1.63, "Te": 3.4, "O": -1.37}, "mean_basin_volumes_Å3": {"Ba": 23.6, "Sr": 18.0, "Te": 8.5, "O": 15.6}}, "structure": {"cell": {"a": 6.234, "c": 14.43}, "sites": [["Ba", "3a", 0, 0, 0], ["Sr", "6c", 0, 0, 0.2692], ["Te", "3b", 0, 0, 0.5], ["O", "18f", 0.0247, 0.2636, 0.5789]], "relaxed_in": "r²SCAN", "starting_structure": "a calculated one from the Open Quantum Materials Database"}, "ground_state": {"method": "r²SCAN", "program": "our DFT code", "energy_above_hull_meV_per_atom": 97, "magnetic_order": "none"}, "run_times": {"this_property": ["Our DFT code, r²SCAN single point with Bader charges (10 atoms, 6×6×6 k-mesh): 15 s on 4 vCPUs (Intel Xeon)."]}}